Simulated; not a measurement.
{"layers_of": "Me-amd", "formula": "C4H9N2", "series": "Only the coverage changes.", "abbreviations": {"Me-amd": "N,N'-dimethylacetamidinate, C4H9N2"}, "face": "CoSi₂(110)", "about": "Part of a network of reactions for the thermal atomic layer deposition of CoSi2 on itself. The slab was cut from the crystal at rev-vdW-DF2's lattice (a = 5.349 Å), and is 7.6 Å thick, with its lowest 60% of atoms held and Co and Si outermost. In rev-vdW-DF2 its surface energy is 16% above that of the lowest face that was tried, (111), at chemical potentials midway between those of the film's equilibria with its two neighbouring solids. In rev-vdW-DF2's tests of this slab with Cl, CO and an adatom, a finer k-mesh than the energies' moved an energy of adsorption by up to 0.03 eV (1.8%), a wider cell (where the site was the same) by 0.02 eV (1.3%), and more held layers by 0.03 eV (1.8%), where the percentages are of those energies' mean size.", "method": "Plane-wave PAW DFT in our DFT code. rev-vdW-DF2 made the structures and vibrations, from starts that learned potentials proposed, and r²SCAN+rVV10, optB88-vdW and RPBE are single points on those structures. optB88-vdW is close kin to rev-vdW-DF2, so their agreement shows little. RPBE has no dispersion, so it binds large fragments too weakly, to the slab and to each other. A star marks what is adsorbed. Energies are electronic, with no zero-point energy unless they say so. PET-MAD ran with D3 dispersion. The slab is Co30Si60, with its lowest 54 atoms held, in a cell of 1.21 nm² by 25 Å, with a dipole correction. Its k-mesh is 2×2 shifted for structures and 3×3 shifted for energies, which are extrapolated from a Gaussian smearing of 0.2 eV. Each energy had a search for lower electronic states. rev-vdW-DF2's also tested for a magnet, and the other methods have spin only where it found one. Each layer is the lowest that was found with every copy whole and touching the slab, and with no atom of the slab over about 1.8 Å from its site. It has to repeat with the cell, so an order that doesn't fit is missed. Copies may not come within bonding distance, of about 1.25 single bonds, except by metal, Si or B atoms, or as bare P. Nothing here tests a layer against breaking up, or against a compound of the film. The cell holds only a few copies, and some counts can't pack evenly in it. So where the binding jumps, and by how much, depends on the cell as well as on the ligand. ", "known_errors": ["Against 9 binding energies of H, O and small molecules on Ru, Rh and Ir, derived from measurements, the mean absolute error was 0.33 eV (29% of the mean size) in rev-vdW-DF2, 0.49 (43%) in r²SCAN+rVV10, 0.33 (29%) in optB88-vdW and 0.29 (25%) in RPBE. In rev-vdW-DF2, all of them were too strong. RPBE's error is mostly that of NH₃ and two alkanes, which it binds too weakly or not at all. In rev-vdW-DF2, 7 differences between them of over 0.2 eV (0.61 on average) were 25% off, and 100% had the right sign. So rev-vdW-DF2 missed our pass mark (0.2 eV and 25%, with differences under 50% off and 85% right in sign). Trends between faces are barely tested. No measured case had a halogen, a precursor or a large ligand, or was on Mo or a compound.", "Against the 7 densest layers seen in vacuum on Ru and Rh, the mean absolute error was 0.10 of a layer (17% of the mean size) in rev-vdW-DF2, 0.14 (23%) in r²SCAN+rVV10, 0.10 (17%) in optB88-vdW and 0.08 (14%) in RPBE. Ours end where one more molecule binds by under 30 kT, partly at assumed temperatures, and Cl's and Br's were 56% and 31% too dense in rev-vdW-DF2, though slow sticking may limit the measured ones. Against 2 measured falls of binding with coverage on Ru, the mean absolute error was 0.18 eV (41% of the mean size) in rev-vdW-DF2, 0.15 (34%) in r²SCAN+rVV10, 0.18 (40%) in optB88-vdW and 0.07 (16%) in RPBE. So rev-vdW-DF2 met our pass mark (20% in the layers, and 0.2 eV and 50% in the falls). No measured case was of a large ligand, or on Mo or a compound.", "For 42 random fragments and faces, a search twice as long from another seed differed by 0.010 eV a copy on average over 216 counts (4% of their mean change with coverage), and 0.24 at worst, where no atom of the slab had moved by over 0.8 Å. Where one had, it was 0.037 eV a copy on average over 69 counts (11% of their mean change with coverage), and 0.23 at worst.", "In 54 random cases with no spin in the narrower cells, VASP's r²SCAN+rVV10 gave the changes in a copy's mean energy with coverage within 0.011 eV of this program's on average (2.4% of their mean size), and 0.05 eV at worst."], "search": "At each count the learned potential PET-MAD began 64 to 96 relaxations, of ordered and random arrangements and of changes to the lowest. Another learned potential also ranked the lowest, with short anneals. DFT relaxed up to 5 of each count, and a lower one may exist.", "reaction": "4 CH4(g) + 2 NH3(g) → Me-amd* + 6.5 H2(g)", "how_to_read": "A further copy's energy is the mean for those added since the row before. Structures have z from the clean slab's highest atom, and leave out H. Distances between copies leave out H.", "clean_face_in_rev-vdW-DF2": {"sides_Å": [[11.35, 0.0], [-3.78, 10.7]], "repeats_of_its_smallest_cell": 6, "work_function_eV": 5.09, "highest_atoms_Å": "Co 0.63 6.24 -1.92; Co 5.67 8.02 -1.92; Co 1.89 2.67 -1.93; Co 6.94 4.46 -1.93; Co -0.63 9.81 -1.93; Co 8.20 0.89 -1.92; Si 1.27 8.47 -1.87; Si 6.31 10.26 -1.87; Si 2.53 4.91 -1.87; Si 7.57 6.69 -1.87; Si 3.79 1.34 -1.87; Si 8.84 3.12 -1.87; Si -1.27 7.58 -1.87; Si 3.77 9.36 -1.87; Si -0.01 4.01 -1.87; Si 5.03 5.79 -1.87; Si 1.25 0.44 -1.87; Si 6.29 2.23 -1.87; Co -2.52 7.13 0.00; Co 2.52 8.92 0.00; Co -1.26 3.57 0.00; Co 3.78 5.35 0.00; Co 0.00 0.00 0.00; Co 5.04 1.78 0.00; Si -0.63 5.80 -0.04; Si 4.41 7.58 -0.04; Si 0.64 2.23 -0.03; Si 5.68 4.01 -0.04; Si -1.88 9.37 -0.03; Si 6.94 0.45 -0.04; Si 1.89 6.68 -0.04; Si 6.93 8.47 -0.04; Si 3.15 3.12 -0.03; Si 8.19 4.90 -0.03; Si 0.62 10.25 -0.03; Si 9.45 1.33 -0.04"}, "layers": [{"copies": 1, "per_nm²": 0.8, "each_further_copy_eV": {"rev-vdW-DF2": 2.67, "r²SCAN+rVV10": 3.09, "optB88-vdW": 2.52, "RPBE": 4.65, "range": "2.13 eV, 66% of their mean size (0.57 eV without RPBE)", "signs": "agree"}, "in_rev-vdW-DF2": {"copies_by_their_bonds": {"N to 1 Co; N to 1 Si": 1}, "bonds_to_the_slab_Å": {"N–Co": "1.95", "N–Si": "1.83"}, "mean_bader_charge_e": -0.64, "work_function_eV": 3.92, "largest_move_of_a_slab_atom_Å": 0.26, "structure_Å": "C -0.11 -0.98 2.96; N 0.26 0.14 2.09; C 0.77 1.23 2.62; C 1.10 1.34 4.09; N 1.00 2.31 1.82; C 1.36 3.59 2.42"}}, {"copies": 2, "per_nm²": 1.6, "each_further_copy_eV": {"rev-vdW-DF2": 2.86, "r²SCAN+rVV10": 3.2, "optB88-vdW": 2.74, "RPBE": 5.06, "range": "2.32 eV, 67% of their mean size (0.46 eV without RPBE)", "signs": "agree"}, "mean_of_all_copies_eV": {"rev-vdW-DF2": 2.76, "r²SCAN+rVV10": 3.14, "optB88-vdW": 2.63, "RPBE": 4.86}, "in_rev-vdW-DF2": {"copies_by_their_bonds": {"N to 1 Co; N to 1 Si": 2}, "bonds_to_the_slab_Å": {"N–Co": "1.96", "N–Si": "1.84"}, "to_the_nearest_other_copy_Å": "3.71", "mean_bader_charge_e": -0.69, "work_function_eV": 3.16, "largest_move_of_a_slab_atom_Å": 0.25, "structure_Å": "C 4.68 4.94 2.91; N 3.59 5.42 2.07; C 2.52 5.97 2.63; C 2.32 6.02 4.12; N 1.59 6.55 1.82; C 0.49 7.30 2.43; C -2.15 3.99 2.91; N -1.06 3.50 2.07; C 0.01 2.96 2.62; C 0.23 2.95 4.12; N 0.94 2.38 1.82; C 2.04 1.63 2.43"}}, {"copies": 3, "per_nm²": 2.5, "each_further_copy_eV": {"rev-vdW-DF2": 3.03, "r²SCAN+rVV10": 3.45, "optB88-vdW": 2.85, "RPBE": 5.52, "range": "2.67 eV, 72% of their mean size (0.60 eV without RPBE)", "signs": "agree"}, "mean_of_all_copies_eV": {"rev-vdW-DF2": 2.85, "r²SCAN+rVV10": 3.25, "optB88-vdW": 2.7, "RPBE": 5.08}, "in_rev-vdW-DF2": {"copies_by_their_bonds": {"N to 1 Co; N to 1 Si": 3}, "bonds_to_the_slab_Å": {"N–Co": "1.97 to 1.98", "N–Si": "1.85 to 1.86"}, "to_the_nearest_other_copy_Å": "3.05 to 3.68", "mean_bader_charge_e": -0.73, "work_function_eV": 2.68, "largest_move_of_a_slab_atom_Å": 0.28, "structure_Å": "C 1.30 3.57 2.54; N 0.98 2.29 1.90; C 0.69 1.20 2.67; C 0.87 1.30 4.17; N 0.25 0.10 2.10; C -0.06 -1.06 2.92; C 4.28 12.28 2.47; N 3.77 11.07 1.83; C 3.52 9.98 2.60; C 4.01 9.96 4.03; N 2.86 8.96 2.07; C 2.44 7.86 2.93; C 6.28 5.42 2.49; N 5.83 4.19 1.85; C 5.32 3.19 2.63; C 5.10 3.49 4.09; N 5.01 2.04 2.07; C 4.50 0.97 2.92"}}, {"copies": 4, "per_nm²": 3.3, "each_further_copy_eV": {"rev-vdW-DF2": 3.69, "r²SCAN+rVV10": 4.04, "optB88-vdW": 3.54, "RPBE": 6.72, "range": "3.18 eV, 71% of their mean size (0.50 eV without RPBE)", "signs": "agree"}, "mean_of_all_copies_eV": {"rev-vdW-DF2": 3.06, "r²SCAN+rVV10": 3.44, "optB88-vdW": 2.91, "RPBE": 5.49}, "in_rev-vdW-DF2": {"copies_by_their_bonds": {"N to 1 Co; N to 1 Si": 4}, "bonds_to_the_slab_Å": {"N–Co": "1.98 to 2.00", "N–Si": "1.86 to 1.87"}, "to_the_nearest_other_copy_Å": "2.98", "mean_bader_charge_e": -0.75, "work_function_eV": 2.36, "largest_move_of_a_slab_atom_Å": 0.26, "structure_Å": "C 7.27 3.60 2.44; N 6.15 4.32 1.83; C 5.33 5.05 2.61; C 5.61 5.16 4.09; N 4.26 5.62 2.08; C 3.47 6.46 2.98; C -0.29 8.95 2.44; N -1.41 9.66 1.83; C -2.23 10.40 2.61; C -1.96 10.51 4.10; N -3.30 10.97 2.08; C -4.09 11.81 2.98; C -3.56 7.45 2.83; N -2.47 6.88 2.05; C -1.53 6.17 2.63; C -1.54 5.78 4.09; N -0.49 5.72 1.88; C 0.57 4.94 2.52; C 3.99 2.11 2.82; N 5.08 1.54 2.04; C 6.03 0.82 2.63; C 6.02 0.45 4.10; N 7.07 0.37 1.88; C 8.12 -0.40 2.53"}}, {"copies": 5, "per_nm²": 4.1, "mean_of_all_copies_eV": {"rev-vdW-DF2": 3.76, "r²SCAN+rVV10": 4.17, "optB88-vdW": 3.58, "RPBE": 6.25}, "in_rev-vdW-DF2": {"copies_by_their_bonds": {"N to 1 Co; N to 1 Si": 4, "N to 1 Si": 1}, "bonds_to_the_slab_Å": {"N–Co": "1.96 to 1.99", "N–Si": "1.84 to 1.91"}, "to_the_nearest_other_copy_Å": "2.86 to 3.00", "mean_bader_charge_e": -0.75, "work_function_eV": 2.36, "largest_move_of_a_slab_atom_Å": 1.55, "structure_Å": "C 6.72 3.05 2.65; N 5.90 4.01 1.94; C 5.05 4.75 2.65; C 5.08 4.68 4.16; N 4.21 5.56 2.02; C 3.73 6.65 2.86; C -0.33 9.35 2.41; N -1.60 9.69 1.81; C -2.61 10.14 2.59; C -2.49 10.10 4.10; N -3.71 10.59 2.03; C -4.82 10.88 2.92; C -3.93 7.12 2.74; N -2.69 6.95 2.01; C -1.58 6.64 2.65; C -1.52 6.68 4.16; N -0.49 6.30 1.91; C 0.79 6.15 2.56; C 4.01 1.58 5.39; N 4.68 1.11 4.19; C 5.72 0.34 4.31; C 6.26 -0.10 5.66; N 6.38 -0.12 3.18; C 7.42 -1.11 3.47; C 2.60 2.07 2.22; N 1.34 2.58 1.68; C 0.46 3.08 2.56; C 0.89 3.20 4.00; N -0.73 3.46 2.11; C -1.77 3.66 3.08"}}], "denser_layers": "The search stopped once further copies bound over 3.5 eV more weakly than a lone one on PET-MAD. Beyond 4 in the cell further copies bind over 3.5 eV more weakly than a lone one in rev-vdW-DF2, so those rows are forced packings. A real layer may saturate well before that, or take up more by rebuilding the face further.", "whether_the_methods_agree_on_further_copies": {"margin_eV": 0.05, "on_each_member's_sign": {"agree": 4, "disagree": 0}, "on_each_pair's_order": {"agree": 6, "disagree": 0}}, "doubts": ["Some of these results are doubtful; see the notes after them."], "notes_on_the_results": {"doubts": ["With 5 in the cell, atoms of the slab move by up to 1.6 Å, which the listed structures don't show. So those energies include a lifting of atoms or a rebuilding of the face, which wasn't searched for itself. They can lie several eV a cell above the lowest, so no further copy's energy is listed between such a row and the next."]}, "run_times": ["a search for a fragment's layers with the learned potential PET-MAD (165 atoms): 3,273 s on 16 vCPUs (AMD EPYC).", "anneals by molecular dynamics, and relaxations with a learned potential, and not DFT, 5 runs (105 to 165 atoms): 104 to 149 s each on one shared H100.", "relaxations with a learned potential, and not DFT, 5 runs (105 to 165 atoms): 1 to 4 s each on one shared H100.", "rev-vdW-DF2 relaxation of a slab in our DFT code, 23 runs (90 to 165 atoms): 25 to 719 s each on 16 vCPUs (AMD EPYC, Intel Xeon).", "rev-vdW-DF2 single point on a slab in our DFT code, with a search for lower electronic states, 7 runs (90 to 165 atoms): 59 to 2,021 s each on 16 vCPUs (AMD EPYC, Intel Xeon).", "r²SCAN+rVV10 single point on a slab in our DFT code, with a search for lower electronic states, 6 runs (90 to 165 atoms): 132 to 704 s each on 16 vCPUs (AMD EPYC, Intel Xeon).", "optB88-vdW single point on a slab in our DFT code, with a search for lower electronic states, 6 runs (90 to 165 atoms): 62 to 197 s each on 16 vCPUs (AMD EPYC, Intel Xeon).", "RPBE single point on a slab in our DFT code, with a search for lower electronic states, 6 runs (90 to 165 atoms): 38 to 93 s each on 16 vCPUs (AMD EPYC, Intel Xeon)."]}